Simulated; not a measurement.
{"formula": "Rb2LiAlSb2", "space_group": "Ibam", "property": "electric field gradients and quadrupole couplings", "method": {"name": "r²SCAN+rVV10", "program": "dft", "known_error": "In our tests on 74 crystals, 83 quadrupole couplings of various elements lay typically 10% from the measured ones, and within 25% four times in five, though small ones can be far off."}, "notes": ["The gradients are for atoms at rest. Vzz is the tensor's principal value of largest size. A coupling is the size of eQVzz/h, for the isotope's tabulated quadrupole moment Q (Stone, IAEA, INDC(NDS)-0833, 2021).", "Spin–orbit coupling is left out, which can move the gradients at and beside Sb. In our tests it moved some heavy elements' by next to nothing, and Bi's in Bi₂Se₃ by over half.", "The remaining notes are on the crystal's structure and ground state.", "The gap in r²SCAN+rVV10 is typically 20 to 30% too narrow, by our tests.", "With spin–orbit coupling a gap in r²SCAN+rVV10 is usually too narrow, so it needn't be nearer the real one than the gap without."], "structure": {"cell": {"a": 6.831, "b": 16.36, "c": 6.815}, "sites": [["Rb", "8j", 0.2317, 0.172, 0], ["Li", "4a", 0, 0, 0.25], ["Al", "4b", 0.5, 0, 0.25], ["Sb", "8j", 0.2258, 0.4092, 0]], "relaxed_in": "r²SCAN+rVV10", "starting_structure": "a calculated one from the Open Quantum Materials Database"}, "values": {"sites": {"Rb": {"Vzz_1e21_V_per_m2": -1.4, "asymmetry": 0.12, "isotope": "87Rb", "quadrupole_coupling_size_MHz": 4.51, "highest_NQR_line_MHz": 2.26}, "Li": {"Vzz_1e21_V_per_m2": 0.085, "asymmetry": 0.49, "isotope": "7Li", "quadrupole_coupling_size_MHz": 0.082, "highest_NQR_line_MHz": 0.043}, "Al": {"Vzz_1e21_V_per_m2": 0.33, "asymmetry": 0.03, "isotope": "27Al", "quadrupole_coupling_size_MHz": 1.17, "highest_NQR_line_MHz": 0.35}, "Sb": {"Vzz_1e21_V_per_m2": -13.9, "asymmetry": 0.1, "Vzz_axis": "at 87° to its shortest bond (to Al)", "isotope": "121Sb", "quadrupole_coupling_size_MHz": 183, "highest_NQR_line_MHz": 54.8}}}, "ground_state": {"method": "r²SCAN+rVV10", "program": "dft", "energy_above_hull_meV_per_atom": 0, "magnetic_order": "none"}, "notes_on_the_results": {"notes": ["Among the atoms of Sb, Vzz lies along 2 different directions.", "By Löwdin's projections, Sb's p orbital along the axis of Vzz holds 1.64 electrons, and the two across it 1.34 each on average. These counts move charge from anions to cations, so they compare only between sites with like neighbours, and to about 0.03 electron. In our tests such counts followed large changes of a gradient, but not always those of about 10%."]}, "run_times": {"this_property": ["r²SCAN+rVV10 single point with electric field gradients (12 atoms, 120 k-points): 49 s on 4 vCPUs (Intel Xeon).", "r²SCAN+rVV10 single point (12 atoms, 120 k-points): 67 s on 4 vCPUs (Intel Xeon).", "Together these used 7.7 vCPU-minutes."]}}